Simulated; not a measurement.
{"formula": "CaGaSn", "space_group": "P6_3/mmc", "property": "electron–phonon coupling and superconductivity", "method": {"name": "Harmonic phonons and their coupling to the electrons by linear response in PBEsol, with spin–orbit coupling, and then the isotropic Eliashberg equations, with an assumed μ* of 0.13, the conventional value (arXiv:cond-mat/9604124), which we take at the phonons' root mean square energy", "program": "dft", "known_error": "In our tests on 11 heavy superconductors it gave 0.4 to 3.4 times the measured transition temperatures, and typically 0.8 times."}, "notes": ["The mesh of phonons stands for a supercell 13 Å wide. The electrons' smearing of 0.4 eV, with which the phonons were calculated, can hide a weak charge-density wave. For the sums over the Fermi surface, the phonons and their coupling were interpolated onto a much denser mesh.", "A transition temperature of zero means that none was found down to 0.1 K.", "It's in PBEsol since we don't run r²SCAN's linear response with spin–orbit coupling."], "caution": "Some of these results are doubtful; see the notes after them.", "values": {"electron_phonon_coupling_lambda": 0.14, "lambda_by_the_element_that_moves": {"Ca": 0.04, "Ga": 0.05, "Sn": 0.06}, "three_lowest_branches_share_of_lambda_percent": 19, "most_strongly_coupled_share_of_the_zone_that_gives_half_of_lambda_percent": 20, "superconducting_temperature_K": 0.0, "superconducting_temperature_at_other_mu_star_K": {"0.10": 0, "0.16": 0}, "superconducting_temperature_anisotropic_K": 0.0, "sommerfeld_coefficient_with_phonon_enhancement_mJ_per_K2_per_mol_of_formula_units": 1.2, "states_of_both_spins_at_fermi_level_per_eV_per_atom": 0.15, "plasma_energy_eV": 2.0, "root_mean_square_fermi_speed_1e6_m_per_s": 0.51, "coupling_weighted_logarithmic_mean_phonon_energy_meV": 12, "coupling_weighted_root_mean_square_phonon_energy_meV": 16, "lambda_times_mean_square_phonon_energy_meV2": 35, "phonon_energy_below_which_half_of_lambda_lies_meV": 14, "highest_phonon_energy_meV": 28}, "structure": {"cell": {"a": 4.468, "c": 17.753}, "sites": [["Ca", "2a", 0, 0, 0], ["Ca", "2b", 0, 0, 0.25], ["Ga", "4f", "1/3", "2/3", 0.1665], ["Sn", "4f", "1/3", "2/3", 0.6146]], "relaxed_in": "r²SCAN", "starting_structure": "a calculated one from the Materials Project"}, "ground_state": {"method": "r²SCAN", "program": "dft", "energy_above_hull_meV_per_atom": 0, "magnetic_order": "none"}, "notes_on_the_results": {"notes": ["The values aren't for the structure given, but for the one to which it relaxes again in PBEsol without spin–orbit coupling, where its volume is 3.2% smaller and its cell's proportions change by 2%.", "With an eighth of the points on the mesh for the Fermi surface, λ comes out within 1%. The full mesh's density of states is within 3% of the converged one. The phonons' own mesh wasn't refined. The phonons were calculated directly at none of the wavevectors that would double the primitive cell, so an instability there could be missed."]}, "run_times": {"this_property": ["PBEsol single point, 2 runs (12 atoms): 7 s (50 k-points) and 21 s (363 k-points) on 4 vCPUs (Intel Xeon).", "PBEsol relaxation (12 atoms, 243 k-points, 6 steps): 24 s on 4 vCPUs (Intel Xeon 6975P-C).", "PBEsol+SOC DFPT electron–phonon coupling with its ground state, Boltzmann resistivity and Eliashberg equations (12 atoms, 72 k-points, 9-point q-mesh, 1,944-point fine k- and q-mesh): 4.0 h on 60 vCPUs (Intel Xeon).", "Together these used 241 vCPU-hours."]}}